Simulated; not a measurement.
{"formula": "CaLa2Se4", "space_group": "P2/m", "property": "band gap under pressure", "method": {"name": "r²SCAN+rVV10, from cells of slightly less and more volume with the shape and atoms relaxed, at 0 K", "program": "dft", "known_error": "In our tests of r²SCAN on nine mostly stiff crystals without moments, the gap's dE/d ln V was on average 1.0 eV from the measured one and its dE/dP 7 meV per GPa, though a soft crystal's error per GPa can be many times that."}, "notes": ["The remaining notes are on the crystal's structure and ground state.", "The gap in r²SCAN+rVV10 is typically 20 to 30% too narrow, by our tests."], "caution": "The crystal's structure or ground state is in some doubt; see the notes after the results.", "structure": {"cell": {"a": 7.447, "b": 4.351, "c": 7.155, "beta": 108.93}, "sites": [["Ca", "1a", 0, 0, 0], ["La", "1f", 0, 0.5, 0.5], ["La", "1g", 0.5, 0, 0.5], ["Se", "2m", 0.24, 0, 0.7409], ["Se", "2n", 0.2513, 0.5, 0.2452]], "relaxed_in": "r²SCAN+rVV10", "starting_structure": "a guess, made by putting other elements into a structure that a learned potential had relaxed, and scaling its cell"}, "values": {"gap_slope_with_pressure_meV_per_GPa": -62.4, "gap_slope_with_log_volume_eV": 2.49, "least_direct_gap_slope_with_log_volume_eV": 2.68, "hydrostatic_bulk_modulus_GPa": 40.0}, "ground_state": {"method": "r²SCAN+rVV10", "program": "dft", "energy_above_hull_meV_per_atom": 125, "band_gap_eV": 1.61, "magnetic_order": "none"}, "notes_on_the_results": {"notes": ["With 2% less and more volume (steps of 0.02 in ln V), and the shape and atoms relaxed, the pressure changes by +0.84 and −0.76 GPa, which is a bulk modulus of 40.0 GPa. Each 1% of volume changes a by 0.24%, b by 0.25% and c by 0.45%, and the angles too.", "The r²SCAN+rVV10 gap changes by −52 meV when squeezed and by +47 meV when stretched, so dE/d ln V is 2.49 eV and dE/dP is −62.4 meV per GPa.", "The least direct gap changes by −56 meV when squeezed and by +51 meV when stretched, so its dE/d ln V is 2.68 eV and its dE/dP is −67.0 meV per GPa.", "The remaining notes are on the crystal's structure and ground state.", "Another structure of this formula, one built by analogy with a form of SrLa₂Se₄, in space group I-42d, lies 119 meV per atom below the crystal."]}, "run_times": {"this_property": ["r²SCAN+rVV10 relaxation in a fixed cell, 7 runs (7 atoms, 180 k-points): from 8 s (1 step) to 13 s (4 steps) on 16 vCPUs, summing to 69 s.", "r²SCAN+rVV10 single point with band energies, 3 runs (7 atoms, 48 k-points): from 11 s (bands at 57 k-points) to 11 s (bands at 48 k-points) on 4 vCPUs (AMD EPYC), summing to 33 s.", "Together these used 21 vCPU-minutes."]}}